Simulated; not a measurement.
{"step": "chd* → cyclo[CH2CHCHCHCHCH]* + H*", "covered_by": "(MeCp)*, 3 in the cell, or 1.9 a nm²", "abbreviations": {"MeCp": "methylcyclopentadienyl, C6H7", "chd": "1,3-cyclohexadiene, C6H8"}, "face": "Ru(0001)", "about": "Part of a network of reactions for the thermal atomic layer deposition of Ru on itself. The slab was cut from the crystal at rev-vdW-DF2's lattice (a = 2.711, c = 4.276 Å), and is 6.4 Å thick, with its lowest 50% of atoms held. In rev-vdW-DF2's tests of this slab with Cl, CO and an adatom, a finer k-mesh than the energies' moved an energy of adsorption by up to 0.01 eV (0.5%), a wider cell (where the site was the same) by 0.01 eV (0.6%), and more held layers by 0.07 eV (3.3%), where the percentages are of those energies' mean size.", "method": "Plane-wave PAW DFT in our DFT code. rev-vdW-DF2 made the structures and vibrations, from starts that learned potentials proposed, and r²SCAN+rVV10, optB88-vdW and RPBE are single points on those structures. optB88-vdW is close kin to rev-vdW-DF2, so their agreement shows little. RPBE has no dispersion, so it binds large fragments too weakly, to the slab and to each other. A star marks what is adsorbed. Energies are electronic, with no zero-point energy unless they say so. PET-MAD ran with D3 dispersion. The slab is Ru100, with its lowest 50 atoms held, in a cell of 1.59 nm² by 22.5 Å, with a dipole correction. Its k-mesh is 2×2 shifted for structures and 3×3 shifted for energies, which are extrapolated from a Gaussian smearing of 0.2 eV. Each energy had a search for lower electronic states. rev-vdW-DF2's also tested for a magnet, and the other methods have spin only where it found one. In a bond or a structure the slab's atoms are marked (s) and the layer's (l), and z is from the slab's highest atom under the layer alone. Atoms count as bonded within 1.22 times the sum of their covalent radii plus 0.1 Å, and hollows of different stacking aren't told apart. Wavenumbers are with the slab held still, so by the reduced mass the stretch of a bond to one of its atoms is too low, by up to about half where that atom is much the lighter. The layer is held still too, so the stretch of a heavy atom's bond to one of its light atoms can be several times too low. The layer's copies are spectators, and whatever the equation names is added to them. Every structure has that same count, which stay whole on the slab but are arranged anew, and its energy is taken against the layer alone, as its own search arranged it, which needn't be the lowest way. What is added can squeeze the spectators into the rest of a small cell, which can cost more than on a wide face at this coverage. Only a metal atom that is added, bare or in a complex, may bond to spectators, and not if one of its ligands is their like. Any other bond to one counts as another species, and so as another step. Whether such a layer would form, or last at a process's temperature, isn't tested here. Each reactant and product is at its lowest found, in a cell of its own with the whole layer.", "the_layer_alone_in_rev-vdW-DF2": {"copies_by_their_bonds": {"C to 1 Ru (×5)": 2, "C to 1 Ru (×4); C to 2 Ru": 1}}, "search": "The learned potential PET-MAD began 18 scans and 40 guesses with the bonds half made, tried tops in 64 further arrangements of the spectators, and refined the lowest. DFT tried 3 of its lowest paths, and a lower one may exist. Moves between sites, of the spectators too, are taken to be faster than the step.", "known_errors": ["Against 15 barriers of small molecules on Ru, Rh, Ir and NiAl, derived from measurements (three are those of functionals that match molecular beams, one of them RPBE), the mean absolute error was 0.41 eV (46% of the mean size) in rev-vdW-DF2, 0.50 (55%) in r²SCAN+rVV10, 0.35 (39%) in optB88-vdW and 0.16 (18%) in RPBE. On average rev-vdW-DF2 put the 7 from the gas 0.56 eV (77%) too low, the 5 splittings on the surface 0.29 eV (31%) too low and the 3 recombinations 0.28 eV (22%) too high. In rev-vdW-DF2, 29 differences between them of over 0.2 eV (0.87 on average) were 58% off, and 86% had the right sign. So rev-vdW-DF2 missed our pass mark (0.2 eV and 25%, with differences under 50% off and 85% right in sign). RPBE met it. Trends between faces are barely tested. No measured case had a halogen, a precursor or a large ligand, or was on Mo or a silicide.", "That check is of clean faces. Among spectators only two values were checked, water's binding among O on Ru and CO's barrier to burning among O on Rh (with 0.44 of a layer, against the measured 0.5), and the mean absolute error was 0.18 eV (20% of the mean size) in rev-vdW-DF2, 0.33 (37%) in r²SCAN+rVV10, 0.18 (21%) in optB88-vdW and 0.27 (30%) in RPBE. These are too few for a pass.", "A lower arrangement may exist. A fragment that is no step's reactant has seldom had such a start.", "Of 161 random states and tops on covered faces, a search twice as long from another seed found one lower by over 0.1 eV for 29 (18%), by 1.12 eV at most, and only a higher one for 25. It found one for 1 of the 2 that had none.", "In 14 random cases with no spin in the narrower cells, VASP's r²SCAN+rVV10 gave the saddles' heights over their two ends within 0.008 eV of this program's on average (1.0% of their mean size), and 0.04 eV at worst."], "outcome": "The top is a saddle that was converged on DFT's forces, with a negative curvature along its mode. DFT relaxations from its two sides gave the structures before and after it. Those could stop at 0.05 eV/Å, so either may be a shelf and no true minimum.", "top_above_the_reactants_eV": {"covered": {"rev-vdW-DF2": 0.17, "r²SCAN+rVV10": 0.2, "optB88-vdW": 0.28, "RPBE": 0.25, "range": "0.11 eV, 49% of their mean size (0.11 eV without RPBE)"}, "clean": {"rev-vdW-DF2": 0.02, "r²SCAN+rVV10": 0.02, "optB88-vdW": 0.09, "RPBE": 0.1}}, "top_above_the_free_molecule_eV": {"covered": {"rev-vdW-DF2": -1.88, "r²SCAN+rVV10": -2.21, "optB88-vdW": -1.68, "RPBE": 0.21, "range": "2.42 eV, 162% of their mean size (0.53 eV without RPBE)", "signs": "differ, but only by RPBE's"}, "clean": {"rev-vdW-DF2": -2.46, "r²SCAN+rVV10": -2.87, "optB88-vdW": -2.2, "RPBE": -0.62}}, "rise_of_the_top_from_the_clean_face_eV": {"rev-vdW-DF2": 0.58, "r²SCAN+rVV10": 0.66, "optB88-vdW": 0.51, "RPBE": 0.83, "range": "0.32 eV, 50% of their mean size (0.15 eV without RPBE)", "signs": "agree"}, "rates": {"about": "By transition-state theory, at kT/h over the highest in free energy of the top and the two sides, with no tunnelling, diffusion or count of equivalent paths. Where two fragments meet, a constant is per site, and is to be multiplied by both coverages. The adsorbate's atoms vibrate harmonically on a rigid slab, with imaginary modes and those under 50 cm⁻¹ raised to that, which understates the entropy of what is loosely bound. They leave out the layer's own vibrations and the entropy of its arrangements. The products apart have no energy here, so no rise to them is counted.", "°C": [200, 300, 400], "forward": {"rev-vdW-DF2_zero_point_change_to_the_top_eV": -0.12, "rev-vdW-DF2_prefactor_over_the_top_at_300_°C_per_s": "4.7e+12", "log10_rate_constant_per_s": {"rev-vdW-DF2": [12.0, 12.2, 12.3], "r²SCAN+rVV10": [11.8, 12.0, 12.1], "optB88-vdW": [11.0, 11.3, 11.6], "RPBE": [11.2, 11.5, 11.7], "range": [1.0, 0.9, 0.7], "range_without_RPBE": [1.0, 0.9, 0.7]}}, "from_the_gas": {"about": "Of an ideal gas that is trapped at every collision, and then either leaves or takes this step, on 15 sites a nm². It assumes a free way to where the path begins, which may be a ready hole in the layer, so the real chance may be orders of magnitude lower.", "collisions_per_site_and_s_at_10_Pa": [9000.0, 8200.0, 7600.0], "log10_chance_per_collision_if_the_way_in_is_free": {"rev-vdW-DF2": [0.0, 0.0, 0.0], "r²SCAN+rVV10": [0.0, 0.0, 0.0], "optB88-vdW": [0.0, 0.0, 0.0], "RPBE": [-6.6, -6.3, -6.1], "range": [6.6, 6.3, 6.1], "range_without_RPBE": [0.0, 0.0, 0.0]}}}, "in_rev-vdW-DF2": {"apart": {"chd*": "C to 2 Ru; C to 1 Ru (×3); H to 1 Ru", "H*": "H to 3 Ru"}, "along_the_path": {"before": {"eV_against_the_top_on_the_structures_mesh": -0.01, "parting_C7–H8_Å": 1.23, "bonded": "C to 1 Ru (×5); H to 1 Ru"}, "top": {"eV_against_the_top_on_the_structures_mesh": 0.0, "parting_C7–H8_Å": 1.37, "bonded": "C to 1 Ru (×5); H to 1 Ru"}, "after": {"eV_against_the_top_on_the_structures_mesh": -0.44, "parting_C7–H8_Å": 2.22, "bonded": "C to 1 Ru (×5); H to 3 Ru"}}, "at_the_top": {"bonds_to_the_slab_Å": {"C1–Ru(s)": [2.38], "C3–Ru(s)": [2.14], "C5–Ru(s)": [2.3], "C7–Ru(s)": [2.31], "H8–Ru(s)": [1.74], "C13–Ru(s)": [2.17]}, "own_bonds_Å": {"C1–C3": 1.45, "C3–C5": 1.46, "C5–C7": 1.47, "C7–H8": 1.37, "C7–C10": 1.52, "C1–C13": 1.44, "C10–C13": 1.51}, "bader_charge_e": -0.49, "bader_charges_e": {"C1": -0.14, "C3": -0.12, "C5": -0.13, "C7": -0.08, "C10": 0.06, "C13": -0.11}, "work_function_eV": {"the_layer_alone": 3.84, "with_it": 3.55}, "wavenumbers_cm-1": "491i 107 128 157 225 278 312 411 508 520 525 596 650 725 766 812 824 858 897 918 943 982 1051 1090 1119 1128 1171 1238 1276 1320 1344 1353 1375 1411 1678 2845 2870 2896 2969 2978 3022 3036", "to_the_nearest_spectators_Å": ["H6–H(l) 1.97", "H9–H(l) 2.13", "H2–H(l) 2.29"], "structure_Å": "C1 0.00 0.00 1.93; H2 -0.06 -1.09 2.11; C3 -1.24 0.75 1.99; H4 -2.09 0.28 2.50; C5 -1.15 2.21 1.97; H6 -2.06 2.75 2.25; C7 0.11 2.89 2.29; H8 0.77 3.57 1.30; H9 -0.04 3.80 2.89; C10 1.23 2.00 2.81; H11 2.21 2.51 2.70; H12 1.07 1.86 3.90; C13 1.27 0.65 2.13; H14 2.09 0.00 2.45; Ru(s) 1.17 0.63 -0.05; Ru(s) -1.59 0.63 -0.12; Ru(s) -0.24 3.00 0.01; H(l) -3.60 1.56 2.57; H(l) -1.85 4.89 2.57; H(l) -0.02 -3.26 2.86"}}, "notes": ["Some of the clean face's values are from a cell of another width."], "doubts": ["The barrier to getting through the layer from the gas has no estimate here, and may be what limits this step."], "run_times": ["a search for a fragment's layers with the learned potential PET-MAD (217 atoms): 6,153 s on 16 vCPUs (AMD EPYC).", "anneals by molecular dynamics, and relaxations with a learned potential, and not DFT (139 atoms): 61 s on one shared H100.", "relaxations with a learned potential, and not DFT (139 atoms): 2 s on one shared H100.", "rev-vdW-DF2 relaxation of a slab in our DFT code, 4 runs (139 atoms): 289 to 749 s each on 16 vCPUs (AMD EPYC).", "rev-vdW-DF2 single point on a slab in our DFT code, with a search for lower electronic states, 4 runs (139 to 153 atoms): 71 to 1,580 s each on 16 vCPUs (AMD EPYC, Intel Xeon).", "a search for a fragment's poses with the learned potential PET-MAD (114 atoms): 1,292 s on 16 vCPUs (Intel Xeon).", "a search for a step's saddles with the learned potential PET-MAD, 2 runs (114 to 153 atoms): 1,261 to 1,599 s each on 16 vCPUs (AMD EPYC, Intel Xeon).", "a search for a fragment's poses among spectators with the learned potential PET-MAD (153 atoms): 663 s on 16 vCPUs (AMD EPYC).", "rev-vdW-DF2 search for a saddle and its ends in our DFT code, with the learned potential PET-MAD choosing the steps (153 atoms): 3,510 s on 16 vCPUs (Intel Xeon).", "r²SCAN+rVV10 single point on a slab in our DFT code, with a search for lower electronic states, 2 runs (139 to 153 atoms): 377 to 965 s each on 16 vCPUs (AMD EPYC, Intel Xeon).", "optB88-vdW single point on a slab in our DFT code, with a search for lower electronic states, 2 runs (139 to 153 atoms): 102 to 137 s each on 16 vCPUs (AMD EPYC, Intel Xeon).", "RPBE single point on a slab in our DFT code, with a search for lower electronic states, 2 runs (139 to 153 atoms): 64 to 87 s each on 16 vCPUs (AMD EPYC).", "rev-vdW-DF2 force constants of an adsorbate by finite differences in our DFT code, 3 runs (153 atoms): 1,127 to 1,874 s each on 16 vCPUs (Intel Xeon)."]}